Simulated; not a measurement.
{"formula": "ThGe", "space_group": "Fm-3m", "property": "relaxed structure and formation energy", "method": {"name": "r²SCAN", "program": "our DFT code", "known_error": "On alloys and other crystals with few anions or none in our tests, it missed measured formation enthalpies by 0.05 eV per atom and volumes by 1.5% on average. Its competing phases and elements may have used one too. Put on one zero, their energies agreed within 0.13 meV per atom in nine of ten, but about one magnetic run in fifty ended in another state."}, "notes": ["A learned potential took the relaxation's first steps, and DFT finished it. No distortion of lower symmetry was looked for, except any that an order of spins or orbitals brings, so the crystal may be unstable against one.", "The values with spin–orbit coupling rest on a further run, with no atom moved. All the others leave it out. In our tests on ThN and ThTe, the coupling raised the formation energy by 0.01 eV per atom in our DFT code, but by 0.06 and 0.03 in VASP.", "The hull is built from a list of measured and predicted phases of these elements, in the same method. Most of those were relaxed by a learned potential and then loosely by DFT, which in a few left the potential's cell as it was.", "In our tests the cohesive energies of Th to Cm missed by up to 1 eV per atom.", "The states at the Fermi level are averaged over about 0.1 eV.", "The formation energy is relative to fcc Th and diamond Ge.", "Thorium has no stable isotope, so this crystal is radioactive."], "values": {"formation_energy_eV_per_atom": -0.909, "energy_above_hull_meV_per_atom": 0, "cohesive_energy_eV_per_atom": 5.82, "band_gap_eV": 0.0, "states_at_fermi_level_per_eV_per_atom": 0.24, "unenhanced_sommerfeld_coefficient_mJ_per_K2_per_mol_of_atoms": 0.55, "density_g_per_cm3": 8.95, "volume_Å3_per_atom": 28.27, "magnetic_order": "none", "formation_energy_with_spin_orbit_eV_per_atom": -0.926, "band_gap_with_spin_orbit_eV": 0.0, "states_at_fermi_level_with_spin_orbit_per_eV_per_atom": 0.18, "dimensions_of_bonding": 3, "is_polar": false, "nearest_neighbours_Å": {"Th–Ge": 3.05}, "neighbours": {"Th": "6 Ge at 3.05 Å [octahedron]", "Ge": "6 Th at 3.05 Å [octahedron]"}, "lowest_mixture_of_other_formulas": [{"formula": "Th5Ge4", "space_group": "Pnma", "share_of_atoms": 0.643, "formation_energy_eV_per_atom": -0.778, "structure_is_by_analogy": true}, {"formula": "Th2Ge3", "space_group": "Immm", "share_of_atoms": 0.357, "formation_energy_eV_per_atom": -0.717, "structure_is_from": "Alexandria"}], "energy_above_that_mixture_meV_per_atom": -153}, "measured": ["Measured at an unlisted temperature: a = 6.046 Å (Brown and Norreys, Journal of the Less-Common Metals 5, 302, 1963; COD 1537914). The relaxed volume is 2.4% larger.", "Measured: density 9.17 g/cm³ (NaCl type, X-ray).", "Measured: density 9.15 g/cm³ (NaCl type, pycnometry).", "Measured: volume 27.72 Å³/atom (diffraction).", "Measured: volume 27.63 Å³/atom (diffraction).", "Measured: volume 27.45 Å³/atom (diffraction)."], "structure": {"cell": {"a": 6.093}, "sites": [["Th", "4a", 0, 0, 0], ["Ge", "4b", 0.5, 0.5, 0.5]], "relaxed_in": "r²SCAN", "before_relaxation": {"source": "a measured one from the Crystallography Open Database", "space_group": "Fm-3m", "cell": {"a": 6.046}, "sites": [["Th", "4a", 0, 0, 0], ["Ge", "4b", 0.5, 0.5, 0.5]]}}, "notes_on_the_results": {"notes": ["Learned potentials relaxed some other structures of this formula and put them higher, and DFT didn't calculate them. The nearest are in space groups Pnma and Cmcm, and are estimated to lie about 115 and 120 meV per atom higher.", "The relaxed crystal is itself among the listed phases, one from the Materials Project, and the Materials Project or the COD lists a sample in its space group.", "No lower state came from starting with parallel spins.", "It has no gap, as the valence and conduction bands overlap, by at least 0.31 eV.", "With spin–orbit coupling it has no gap, as the valence and conduction bands overlap by at least 0.23 eV. Without it there is none, as they overlap by at least 0.31 eV. The two overlaps come from different k-points, so a change in them needn't all be the coupling's."]}, "run_times": {"relaxation_and_ground_state": ["Our DFT code, r²SCAN single point, 4 runs (2 atoms): from 5 s (1,024 k-points, light settings) to 7 s (6×6×6 k-mesh, spin-polarised) on 4 vCPUs (AMD EPYC), summing to 24 s.", "Our DFT code, r²SCAN relaxation, 2 runs (2 atoms, 3 steps): 7 s (12×12×12 k-mesh) and 10 s (16×16×16 k-mesh) on 4 vCPUs (AMD EPYC).", "Our DFT code, r²SCAN single point with band energies, 4 runs (2 atoms, 9×9×9 k-mesh): from 4 s (bands at 12 k-points) to 7 s (bands at 414 k-points) on 4 vCPUs (AMD EPYC), summing to 23 s.", "Our DFT code, r²SCAN single point with density of states (2 atoms, 13×13×13 k-mesh): 7 s on 4 vCPUs (AMD EPYC).", "Our DFT code, r²SCAN+SOC single point with density of states (2 atoms, 13×13×13 k-mesh): 12 s on 4 vCPUs (AMD EPYC).", "Our DFT code, r²SCAN+SOC single point with band energies (2 atoms, 13×13×13 k-mesh, bands at 8 k-points): 10 s on 4 vCPUs (AMD EPYC).", "Together these used 6.2 vCPU-minutes."]}}